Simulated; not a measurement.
{"formula": "FeNiP6", "space_group": "C2/m", "property": "electric field gradients and quadrupole couplings", "method": {"name": "r²SCAN", "program": "our DFT code", "known_error": "In our tests on 74 crystals, 83 quadrupole couplings of various elements lay typically 10% from the measured ones, and within 25% four times in five, though small ones can be far off."}, "notes": ["The gradients are for atoms at rest. Vzz is the tensor's principal value of largest size. A coupling is the size of eQVzz/h, for the isotope's tabulated quadrupole moment Q (Stone, IAEA, INDC(NDS)-0833, 2021). A site's number counts its element's sites in the structure's order.", "The gradient at Ni is less sure than the known error says. In our repeats of gradients over 0.3 × 10²¹ V/m² that passed our other checks, our DFT code's and VASP's sizes differed by over a quarter at 17 of 48 sites of Ni and 12 of 44 of Ir, against 4% of all others.", "At Fe, P1, P2, P3 and P4, a coarser mesh of k-points may change the gradient by up to a quarter, or by 0.04 × 10²¹ V/m² where it is small."], "structure": {"cell": {"a": 10.913, "b": 7.736, "c": 7.725, "beta": 134.89}, "sites": [["Fe", "4e", 0.25, 0.25, 0], ["Ni", "4f", 0.25, 0.25, 0.5], ["P", "4i", 0.1471, 0, 0.5032], ["P", "4i", 0.1559, 0, 0.8025], ["P", "8j", 0.0056, 0.3549, 0.6568], ["P", "8j", 0.1449, 0.1512, 0.1397]], "relaxed_in": "r²SCAN", "starting_structure": "a calculated one from the Materials Project"}, "values": {"sites": {"Fe": {"Vzz_1e21_V_per_m2": -2.62, "asymmetry": 0.18}, "Ni": {"Vzz_1e21_V_per_m2": -3.28, "asymmetry": 0.27, "Vzz_axis": "at 67° to its shortest bond (to P)", "isotope": "61Ni", "quadrupole_coupling_size_MHz": 12.9, "highest_NQR_line_MHz": 6.51}, "P1": {"Vzz_1e21_V_per_m2": -2.12, "asymmetry": 0.48}, "P2": {"Vzz_1e21_V_per_m2": -8.38, "asymmetry": 0.68}, "P3": {"Vzz_1e21_V_per_m2": -6.23, "asymmetry": 0.47}, "P4": {"Vzz_1e21_V_per_m2": -6.09, "asymmetry": 0.5}}}, "ground_state": {"method": "r²SCAN", "program": "our DFT code", "energy_above_hull_meV_per_atom": 0, "magnetic_order": "none"}, "notes_on_the_results": {"notes": ["By Löwdin's projections, Ni's d orbitals hold 8.72 electrons, and dxy + dx²−y² − (dxz + dyz)/2 − dz² is −0.10, with z along the axis of Vzz. These counts move charge from anions to cations, so they compare only between sites with like neighbours, and to about 0.03 electron. A positive imbalance makes Vzz more positive, but uneven p orbitals, which aren't counted, often outweigh it."]}, "run_times": {"this_property": ["Our DFT code, r²SCAN single point with electric field gradients, 2 runs (16 atoms): 15 s (448 k-points) and 24 s (840 k-points) on 16 vCPUs (AMD EPYC).", "Our DFT code, r²SCAN single point (16 atoms, 448 k-points): 20 s on 16 vCPUs (AMD EPYC).", "Together these used 16 vCPU-minutes."]}}